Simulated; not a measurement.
{"formula": "Y3CoRu2", "space_group": "P4/mmm", "property": "electric field gradients and quadrupole couplings", "method": {"name": "r²SCAN", "program": "dft", "known_error": "In our tests on 74 crystals, none a known magnet or with a U, 83 quadrupole couplings lay typically 10% from the measured ones, but small ones can be far off, and in four salts with nearly degenerate d orbitals Fe's Mössbauer splittings were mostly 1.6 to 3 times too large."}, "notes": ["The gradients are for atoms at rest. Vzz is the tensor's principal value of largest size. A coupling is the size of eQVzz/h, for the isotope's tabulated quadrupole moment Q (Stone, IAEA, INDC(NDS)-0833, 2021). A site's number counts its element's sites in the structure's order.", "The gradients are those of the magnetic state, whose order, uneven filling of the orbitals or slight distortion can give a site a gradient or an asymmetry that the structure's symmetry forbids. Where it makes a site's atoms differ, the largest is given. An NQR line leaves out the hyperfine field of that order, which would split it.", "The remaining notes are on the crystal's structure and ground state.", "r²SCAN puts the magnetic metals Cr, Fe and Co too low in energy beside many of their compounds, so one that has been made can seem unstable, most of all where that element is among its competing phases.", "r²SCAN can give a metal moments that are too large, or that the real one lacks, and can choose the wrong order."], "caution": "Some of these results are doubtful; see the notes after them.", "structure": {"cell": {"a": 3.396, "c": 10.154}, "sites": [["Y", "1a", 0, 0, 0], ["Y", "2g", 0, 0, 0.3332], ["Co", "1d", 0.5, 0.5, 0.5], ["Ru", "2h", 0.5, 0.5, 0.1693]], "relaxed_in": "r²SCAN", "starting_structure": "a calculated one from the Alexandria database"}, "values": {"sites": {"Y1": {"Vzz_1e21_V_per_m2": -1.02, "asymmetry": 0.0}, "Y2": {"Vzz_1e21_V_per_m2": 1.33, "asymmetry": 0.0}, "Co": {"Vzz_1e21_V_per_m2": 0.74, "asymmetry": 0.0, "Vzz_axis": "along c", "isotope": "59Co", "quadrupole_coupling_size_MHz": 7.47, "highest_NQR_line_MHz": 1.6}, "Ru": {"Vzz_1e21_V_per_m2": null}}}, "ground_state": {"method": "r²SCAN", "program": "dft", "energy_above_hull_meV_per_atom": 47, "magnetic_order": "antiferromagnetic"}, "notes_on_the_results": {"notes": ["In 10²¹ V/m², Vzz comes out as +0.86 (asymmetry 0.00) at Ru. That isn't given as a value, since it changes much with the k-points.", "At Co, a coarser mesh of k-points changes the gradient by 11%.", "By Löwdin's projections, Co's d orbitals hold 7.85 electrons, and dxy + dx²−y² − (dxz + dyz)/2 − dz² is +0.06, with z along the axis of Vzz. These counts move charge from anions to cations, so they compare only between sites with like neighbours, and to about 0.03 electron. A positive imbalance makes Vzz more positive, but uneven p orbitals, which aren't counted, often outweigh it.", "At Y1 and Y2, a coarser mesh of k-points may change the gradient by up to a quarter, or by 0.04 × 10²¹ V/m² where it is small."]}, "run_times": {"this_property": ["r²SCAN single point with electric field gradients, 2 runs (12 atoms, spin-polarised): 24 s (400 k-points) and 35 s (784 k-points) on 16 vCPUs (AMD EPYC).", "r²SCAN single point (12 atoms, 400 k-points, spin-polarised): 30 s on 16 vCPUs (AMD EPYC).", "Together these used 24 vCPU-minutes."]}}